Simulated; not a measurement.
{"formula": "GeI2", "space_group": "P-3m1", "property": "relaxed structure and ground state", "method": {"name": "PBE0", "program": "dft", "in_general": "The crystal is relaxed with density functional theory in a plane-wave PAW code, using PBE0, a hybrid functional with a quarter of exact exchange, with spin. DFT starts from a learned potential's guess (PET-MAD or PET-OMat) where that lies near the starting structure, and from the starting structure too where the guess goes far. A few collinear magnetic orders are tried wherever a moment survives, and the relaxation keeps the starting symmetry unless such an order lowers it. All this is at 0 K, for perfectly ordered crystals, without zero-point energy, spin–orbit coupling, a Hubbard U or long-range dispersion forces. Here r²SCAN relaxes each crystal first and searches its magnetic orders. PBE0 then relaxes it again on a coarser k-mesh, and its energy is corrected to the usual mesh by the change that r²SCAN shows between the two. In HSE06, where we tested it, that leaves an error of about 2 meV per atom in an insulator, and up to 20 in a metal. Where both functionals give a crystal no moments and a gap of over 0.15 eV, and r²SCAN shows that the coarser mesh displaces its structure, that is corrected in the same way.", "caveats": ["Here k is in the reciprocal axes of the conventional cell. PBE0 is meant for wide gaps. In our tests, those that it put under 5 eV were 0.5 eV too wide on average, though ZnO's and AgCl's were a little too narrow.", "Spin–orbit coupling, which is left out, may narrow this gap. In our tests on 207 iodides, pooled over methods from PBE and r²SCAN to hybrids and G₀W₀, it took 0.2 eV off the gap in the median, and up to 0.5."]}, "values": {"volume_Å3_per_atom": 39.95, "density_g_per_cm3": 4.52, "formation_energy_eV_per_atom": -0.333, "band_gap_eV": 3.31, "least_direct_gap_eV": 3.62, "magnetic_order": "none"}, "structure": {"cell": {"a": 4.277, "c": 7.567}, "sites": [["Ge", "1a", 0, 0, 0], ["I", "2d", "1/3", "2/3", 0.228]], "relaxed_in": "PBE0", "starting_structure": "a calculated one from the Materials Cloud three-dimensional crystals database, as copied in the data set Massive Atomic Diversity", "before_relaxation": {"space_group": "P-3m1", "cell": {"a": 4.191, "c": 6.873}, "sites": [["Ge", "1a", 0, 0, 0], ["I", "2d", "1/3", "2/3", 0.252]]}}, "notes_on_the_results": {"notes": ["Relaxed GeI₂: space group P-3m1, 3 atoms in the primitive cell, 39.95 Å³ per atom, 4.52 g/cm³", "Neighbours: Ge has 6 I at 3.01 Å [GeI₆ octahedron]. I has 3 Ge at 3.01 Å.", "The strongest bonds, judged by their lengths, form layers, and the shortest contact between those is I–I at 4.80 Å.", "Formation energy: −0.333 eV per atom, from Ge (space group Fd-3m) and solid I₂ (space group Cmce).", "Magnetism: no moments.", "r²SCAN had relaxed the crystal to 37.69 Å³ per atom.", "Band gap (PBE0): 3.31 eV, indirect, from a point near k = (0.1, 0.09, 0.45) to A. At their nearest, the two edges' k-points lie 0.28 Å⁻¹ apart. The least direct gap is 3.62 eV, at A. Spin–orbit coupling, which is left out, may narrow this gap. In our tests on 207 iodides, pooled over methods from PBE and r²SCAN to hybrids and G₀W₀, it took 0.2 eV off the gap in the median, and up to 0.5. On this structure r²SCAN's gap is 2.28 eV, and its least direct gap is 2.56 eV. Here k is in the reciprocal axes of the conventional cell. PBE0 is meant for wide gaps. In our tests, those that it put under 5 eV were 0.5 eV too wide on average, though ZnO's and AgCl's were a little too narrow."]}, "run_times": {"this_calculation": ["r²SCAN single point, 3 runs (3 atoms): from 3 s (75 k-points) to 5 s (375 k-points) on 4 vCPUs (AMD EPYC), summing to 13 s.", "r²SCAN relaxation, 2 runs (3 atoms): 5 s (108 k-points, 6 steps) and 7 s (450 k-points, 3 steps) on 4 vCPUs (AMD EPYC).", "PBE0 relaxation (3 atoms, 75 k-points, 5 steps): 23 s on 16 vCPUs (AMD EPYC).", "r²SCAN single point with band energies, 4 runs (3 atoms, 81 k-points): from 3 s to 5 s (both of those: bands at 19 k-points) on 4 vCPUs (AMD EPYC), summing to 15 s.", "PBE0 single point with band energies (3 atoms, 81 k-points, bands at 3 k-points): 12 s on 16 vCPUs (Intel Xeon).", "Together these used 12 vCPU-minutes."]}}